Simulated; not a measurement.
{"title": "On bare bixbyite In₂O₃(111), one In atom takes 2 SCH₃", "sort": "removal by an acid", "process": "A model of a step in thermal atomic layer etching. Materials and reagents are varied systematically, so this pair needn't be a known or workable etch.", "surface": "bare bixbyite In₂O₃(111). The reacting atom is one of the top In atoms, chosen for its low coordination. It starts with 5 O as neighbours.", "notation": "Each energy is that of its equation's right side less the left, so it's negative where energy is released. What isn't in square brackets is a gas.", "series": [{"series": "On oxides, a metal atom takes 2 SCH₃", "what_changes": "the surface", "here": "bare bixbyite In₂O₃(111)"}, {"series": "On the (111) face of a bixbyite oxide, a metal atom takes 2 SCH₃", "what_changes": "the compound", "here": "In₂O₃"}, {"series": "On bare bixbyite In₂O₃(111), one In atom takes 2 of an anionic ligand", "what_changes": "the ligand", "here": "SCH₃"}, {"series": "On bare bixbyite In₂O₃(111), one In atom takes one SCH₃ after another", "what_changes": "their number", "here": 2}], "method": {"slab": "The slab was cut from the bulk crystal, with 3 trilayers, of which the lowest is held. Its back is bare and relaxed. For this record DFT relaxed all but the 40 held atoms of the slab's 120 (In₄₈O₇₂), in a periodic cell of 14.32 by 14.32 Å at 120° (1.78 nm²) that is 27.5 Å high.", "dft": "Plane-wave PAW DFT in our DFT code, with a cutoff of 570 eV (around which the plane waves fade out), the Γ point alone, Gaussian smearing of 0.02 eV and a dipole correction. Each gas is one molecule in a box, at the same cutoff. Structures were converged on r²SCAN+rVV10's own forces, to 0.03 eV/Å unless a doubt says otherwise, by our optimiser, in which a learned potential only chooses the next point. Each energy is then a single point with a search for lower electronic states, magnetic ones included. The values in HSE06-D3(BJ), rev-vdW-DF2, RPBE and ωB97M-V are such single points on r²SCAN+rVV10's structures, and not those methods' own minima or saddles. RPBE has no dispersion term, so can put a state that dispersion binds, as it does a large adsorbed molecule, far too high.", "search": "Each changed surface was searched with the potential PET-MAD-S 1.6, learned from r²SCAN without spin, with D3(BJ) added, in 432 to 480 relaxations from random starts, short hot dynamics, ligands placed anew, hops of anions and hops of protons. Only forms in which every ligand is whole and bonded to the reacting atom, and no other metal atom has moved by over 1.6 Å, were counted. Those counts include a deeper search, from new starts and with more moves of anions, for the surface with 1 SCH₃ on its In atom and 1 H on its O atoms and the surface with 2 SCH₃ on its In atom and 2 H on its O atoms. More starts were then made from these states' forms and their relatives' (with other ligands, or more or fewer, on this slab or a like one), and most were first relaxed and ranked with a second learned potential. Such a start led DFT to the given form of [the surface with 1 SCH₃ on its In atom and 1 H on its O atoms] and [the surface with 2 SCH₃ on its In atom and 2 H on its O atoms]. This record's counts and times leave out that ranking, and the starts that weren't kept. Molecules' shapes and spins were searched with the learned potential OrbMol-v2. DFT relaxed the lowest one or few of each, and its own lowest is given. A lower form may exist."}, "known_errors": ["This sort missed our check against whether acetylacetone etches oxide powders continuously, a little or not at all, which tests only an order. Over 9 cases, the energy of an atom's whole removal from one flat face in r²SCAN+rVV10 put 7 of 20 like pairs (35%) in the measured order, where the mark was 75% and chance gives 50%. So these energies alone don't tell which oxides an acid etches. No other acid was tested. Split afterwards, 4 of 6 pairs of one valence were right, but only 3 of the other 14. The likely reason is that these energies lack the entropy of the gas that is used up, and so favour a metal that takes more ligands.", "A search with twice the effort and another seed led DFT to a form of one of the changed surfaces over 0.1 eV lower in 11 of 46 repeated cases (by up to 1.33 eV). Those repeats were made without any deeper search. On halides, slabs with 1.5 to 2.1 times the atoms changed 12 cases' energies by 0.076 eV on average (2.1% of their mean size), and by at most 0.22. VASP, on the same structures and where it found the same total moments, changed 26 cases' energies by 0.035 eV on average (1.3% of their mean size), and by at most 0.18. A finer k-mesh changed 24 cases' energies by 0.007 eV on average (0.2% of their mean size), and by at most 0.08.", "With two or more ligands on the atom, one search alone can miss a far lower form. ", "Molecules and crystals passed our check of the changes between like cases, against measured or tabulated enthalpies, which include the vibrations that these energies lack. r²SCAN+rVV10's mean errors, with their shares of the enthalpies' mean size, were 0.17 eV (5%) for 19 sublimations of halides, 0.10 eV (9%) for 13 gaseous dimers and adducts, 0.31 eV (33%) for 9 gas reactions that each exchange two to four F for Cl (half of it from InF₃ alone) and 0.33 eV (35%) for 4 reactions that form gaseous acetylacetonates. In the first two groups its values mostly lie above the enthalpies. On r²SCAN+rVV10's structures the four shares were 4, 8, 50 and 52% in HSE06-D3(BJ); 11, 10, 39 and 46% in rev-vdW-DF2; 43, 42, 41 and 53% in RPBE; 4, 5, 35 and 24% in ωB97M-V.", "Energies are electronic ones, extrapolated to no smearing, with no zero-point, thermal or entropy terms and no spin–orbit coupling. They hold for this slab and coverage, and the slab's size wasn't varied for this case.", "These are differences between minima. No barrier was calculated, nor any decomposition of the ligands, and each gas is the one written molecule, though some would condense or form larger ones."], "values": [{"quantity": "energy to take up the last ligand from its acid", "definition": "[the surface with 1 SCH₃ on its In atom and 1 H on its O atoms] + CH₃SH → [the surface with 2 SCH₃ on its In atom and 2 H on its O atoms]", "eV": {"r²SCAN+rVV10": -1.55, "HSE06-D3(BJ)": -1.68, "rev-vdW-DF2": -1.16, "RPBE": -0.3}, "agreement": "The 3 methods with dispersion agree on the sign, and span 0.52 eV, or 34% of r²SCAN+rVV10's value. RPBE, without dispersion, has the same sign as r²SCAN+rVV10."}], "notes": ["In the search for the surface with 1 SCH₃ on its In atom and 1 H on its O atoms, DFT met a form 0.66 eV lower in which a ligand was no longer bonded to the reacting atom. That form was passed over, so the state may be metastable.", "With 1 SCH₃, 1 of the surface's own O has changed site. That state's energy includes this, on which the methods can differ much.", "In the search for the surface with 2 SCH₃ on its In atom and 2 H on its O atoms, the learned potential met a form 0.62 eV below the given one, in which a ligand was no longer bonded to the reacting atom, and which DFT didn't calculate. That form was passed over, so the state may be metastable.", "With 2 SCH₃, 1 of the surface's own O has changed site. That state's energy includes this, on which the methods can differ much."], "states": {"about": "All of these are r²SCAN+rVV10's, unless a key names another method. An atom's number is its place in the cell, and a bonded neighbour is any atom within about 1.3 times the sum of the covalent radii. A slab's gap and edges are those of the whole thin slab at its k-points, surface states and underside included, so they aren't the material's own. The dipole is the whole cell's, and is positive where its positive end is on top. Numbers differ from state to state. Positions are those of the reacting atom, its ligands and their bonded neighbours, or of the atoms around a vacancy, with the vacuum along +z.", "each": [{"state": "the starting surface", "formula": "In₄₈O₇₂", "bonded_neighbours_Å": {"In107": "O116 2.10, O78 2.13, O109 2.13, O110 2.15, O89 2.30"}, "bonds_that_tie_it_to_the_surface_Å": {"In107": [2.1, 2.13, 2.13, 2.15, 2.3]}, "bader_charges_e": {"In107": 1.91}, "gap_eV": {"r²SCAN+rVV10": 1.42, "HSE06-D3(BJ)": 2.39}, "band_edges_from_the_vacuum_eV": {"r²SCAN+rVV10": {"highest_filled": -6.51, "lowest_empty": -5.09}, "HSE06-D3(BJ)": {"highest_filled": -7.19, "lowest_empty": -4.8}}, "dipole_e_Å": 0.0, "positions_Å": "O78 5.51 3.12 10.99; O89 3.23 4.23 12.35; In107 5.17 3.21 13.09; O109 6.97 2.15 13.48; O110 5.53 5.29 13.48; O116 3.66 1.83 13.58"}, {"state": "the surface with 1 SCH₃ on its In atom and 1 H on its O atoms", "formula": "In₄₈CH₄SO₇₂", "other_starts_relaxed_by_dft_lie_higher_by_eV": [0.19, 0.23, 0.35, 0.65], "bonded_neighbours_Å": {"In107": "O110 2.08, O78 2.11, O109 2.12, O89 2.24, S122 2.56", "H121": "O116 0.96"}, "bonds_that_tie_it_to_the_surface_Å": {"In107": [2.08, 2.11, 2.12, 2.24]}, "ligands'_bonds_to_metal_atoms_Å": ["SCH₃: S122–In93 2.67, S122–In105 2.69, S122–In107 2.56"], "rise_from_its_starting_place_Å": -0.04, "bader_charges_e": {"In107": 1.82, "S122": -0.56, "sum over the ligands": -0.44}, "gap_eV": {"r²SCAN+rVV10": 1.43, "HSE06-D3(BJ)": 2.41}, "dipole_e_Å": 0.49}, {"state": "the surface with 2 SCH₃ on its In atom and 2 H on its O atoms", "formula": "In₄₈C₂H₈S₂O₇₂", "other_starts_relaxed_by_dft_lie_higher_by_eV": [0.61, 0.88, 0.93, 1.05, 1.19], "bonded_neighbours_Å": {"In107": "O110 2.11, O116 2.12, O89 2.19, O78 2.20, S123 2.58, S128 2.85", "H121": "O119 0.96", "H122": "O109 0.96"}, "bonds_that_tie_it_to_the_surface_Å": {"In107": [2.11, 2.12, 2.19, 2.2]}, "ligands'_bonds_to_metal_atoms_Å": ["SCH₃: S123–In99 2.67, S123–In106 2.58, S123–In107 2.58", "SCH₃: S128–In102 2.60, S128–In107 2.85"], "rise_from_its_starting_place_Å": 0.11, "bader_charges_e": {"In107": 1.82, "S123": -0.53, "S128": -0.48, "sum over the ligands": -0.93}, "gap_eV": {"r²SCAN+rVV10": 1.16, "HSE06-D3(BJ)": 1.86}, "band_edges_from_the_vacuum_eV": {"r²SCAN+rVV10": {"highest_filled": -5.57, "lowest_empty": -4.42}, "HSE06-D3(BJ)": {"highest_filled": -6.03, "lowest_empty": -4.17}}, "dipole_e_Å": 0.59, "positions_Å": "O78 5.55 3.09 11.12; O89 3.14 4.20 12.18; In99 7.37 -0.21 13.00; In102 3.61 6.23 13.02; In106 9.18 2.98 13.06; In107 4.90 3.39 13.20; O109 9.09 -0.55 14.37; O110 5.60 5.39 13.26; O116 3.56 1.80 13.60; O119 0.04 1.96 14.05; H121 0.00 1.94 15.01; H122 9.10 -1.00 15.22; S123 6.97 2.18 14.13; C124 6.93 2.12 15.94; H125 6.93 3.14 16.32; H126 6.02 1.61 16.23; H127 7.81 1.58 16.28; S128 3.61 4.89 15.25; C129 1.94 4.27 15.66; H130 1.58 4.77 16.56; H131 1.21 4.47 14.87; H132 1.99 3.20 15.85"}, {"state": "CH₃SH", "formula": "CH₄S", "bonded_neighbours_Å": {"H1": "S2 1.34"}, "bader_charges_e": {"H1": -0.06, "S2": 0.02}}]}, "run_times": ["r²SCAN+rVV10 relaxation in our DFT code, with the learned potential PET-MAD choosing the steps, 17 runs (120 to 132 atoms): 43 to 513 s each on 16 vCPUs (AMD EPYC, AMD EPYC 9755, Intel Xeon).", "r²SCAN+rVV10 single point in our DFT code, with a search for lower electronic states, 17 runs (120 to 132 atoms): 70 to 776 s each on 16 vCPUs (AMD EPYC, AMD EPYC 9755, Intel Xeon, Intel Xeon 6975P-C).", "search for low forms with the learned potential PET-MAD and D3(BJ), 5 runs (122 to 132 atoms): 1,146 to 3,544 s each on 16 vCPUs (AMD EPYC, Intel Xeon).", "search for low forms with the learned potential PET-MAD and D3(BJ), 2 runs (120 to 122 atoms): 1,525 to 2,192 s each on 32 vCPUs (AMD EPYC).", "rev-vdW-DF2 single point in our DFT code, with a search for lower electronic states, 3 runs (120 to 132 atoms): 56 to 161 s each on 16 vCPUs (AMD EPYC, AMD EPYC 9755).", "RPBE single point in our DFT code, with a search for lower electronic states, 3 runs (120 to 132 atoms): 35 to 111 s each on 16 vCPUs (AMD EPYC, AMD EPYC 9755).", "HSE06-D3(BJ) single point in our DFT code, with a search for lower electronic states, 3 runs (120 to 132 atoms): 15 to 39 s each on one H100.", "ωB97M-V single point in our DFT code, with a search for lower electronic states (120 atoms): 31 s on one H200.", "ωB97M-V single point in our DFT code, with a search for lower electronic states (126 atoms): 41 s on one H100.", "search for a molecule's low forms with the learned potential OrbMol-v2 (6 atoms): 11 s on 8 vCPUs (AMD EPYC).", "r²SCAN+rVV10 relaxation of a molecule in our DFT code, with the learned potential OrbMol-v2 choosing the steps (6 atoms): 18 s on 16 vCPUs (AMD EPYC).", "r²SCAN+rVV10 single point of a molecule in our DFT code, with a search for lower electronic states (6 atoms): 41 s on 8 vCPUs (AMD EPYC).", "rev-vdW-DF2 single point of a molecule in our DFT code, with a search for lower electronic states (6 atoms): 25 s on 8 vCPUs (AMD EPYC).", "RPBE single point of a molecule in our DFT code, with a search for lower electronic states (6 atoms): 13 s on 8 vCPUs (AMD EPYC).", "HSE06-D3(BJ) single point of a molecule in our DFT code, with a search for lower electronic states (6 atoms): 25 s on 8 vCPUs (AMD EPYC).", "ωB97M-V single point of a molecule in our DFT code, with a search for lower electronic states (6 atoms): 85 s on 8 vCPUs (AMD EPYC)."]}